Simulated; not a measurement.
{"formula": "LiAlB2O5", "space_group": "C2/c", "property": "Bader charges", "method": {"name": "r²SCAN, with Bader's analysis of the density", "program": "our DFT code", "known_error": "In our tests on over 100 crystals, our DFT code's and VASP's mean charges of an element differed by 0.01 e in the median, and by about 0.3 e at most, in perchlorates, where our DFT code's match a calculation with all the electrons."}, "notes": ["A Bader charge is not an oxidation state: in a salt it's usually smaller, and in an alloy it also counts how the atoms share the space.", "Our own script averages the atoms' charges, and gives any maximum of the density on a bond between two like atoms of a non-metal or metalloid to those atoms.", "The remaining notes are on the crystal's structure and ground state.", "The gap in r²SCAN is typically 20 to 30% too narrow, by our tests."], "values": {"mean_charges_e": {"Li": 0.91, "Al": 2.58, "B": 2.43, "O": -1.67}, "mean_basin_volumes_Å3": {"Li": 3.3, "Al": 3.5, "B": 1.6, "O": 18.1}}, "structure": {"cell": {"a": 9.903, "b": 10.067, "c": 9.334, "beta": 120.03}, "sites": [["Li", "4e", 0, 0.1201, 0.25], ["Li", "4e", 0, 0.6634, 0.25], ["Al", "8f", 0.1956, 0.3472, 0.1515], ["B", "8f", 0.0671, 0.1695, 0.5274], ["B", "8f", 0.2316, 0.4923, 0.9056], ["O", "8f", 0.0576, 0.2219, 0.1085], ["O", "8f", 0.1194, 0.2051, 0.686], ["O", "8f", 0.1409, 0.0707, 0.4827], ["O", "8f", 0.1569, 0.4832, 0.242], ["O", "8f", 0.1863, 0.3905, 0.9669]], "relaxed_in": "r²SCAN", "starting_structure": "a calculated one from the Materials Project"}, "ground_state": {"method": "r²SCAN", "program": "our DFT code", "energy_above_hull_meV_per_atom": 18, "magnetic_order": "none"}, "run_times": {"this_property": ["Our DFT code, r²SCAN single point with Bader charges (36 atoms, 100 k-points): 18 s on 16 vCPUs (AMD EPYC)."]}}